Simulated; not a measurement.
{"formula": "C24H32O5", "space_group": "P1", "property": "refractive index and optical absorption", "method": {"name": "r²SCAN+rVV10 by independent particles, moved to HSE06's gap, without excitons, local fields, phonons or spin–orbit coupling", "program": "dft", "known_error": "In our tests on three crystals of molecules or rare-gas atoms the refractive index was 6 to 9% too high, partly because their relaxed cells are denser than the measured ones."}, "notes": ["Local fields, which are strong in a molecule or a molecular ion, would lower the index most along its bonds, and can halve the birefringence, though they hardly changed a carbonate's.", "The onsets rest on HSE06's gap, which is too narrow in such crystals, and leave out excitons, which lower a real edge and so take back much of that error, or reverse it. In our two tests, that gap lay 0.3 and 0.4 eV above the measured edge of absorption.", "Coordinates of k are in the reciprocal axes of the conventional cell.", "The remaining notes are on the crystal's structure and ground state.", "In a crystal of molecules, the gap in r²SCAN+rVV10 was typically 35 to 45% narrower than by G₀W₀ in our tests."], "caution": "Some of these results are doubtful; see the notes after them.", "structure": {"cell": {"a": 5.472, "b": 8.143, "c": 12.202, "alpha": 88.21, "beta": 87.54, "gamma": 75.1}, "sites": [["C", "1a", 0, 0, 0], ["C", "1a", 0.0154, 0.6153, 0.5043], ["C", "1a", 0.0636, 0.5245, 0.2573], ["C", "1a", 0.1141, 0.208, 0.7423], ["C", "1a", 0.1736, 0.4236, 0.3602], ["C", "1a", 0.2396, 0.2321, 0.3398], ["C", "1a", 0.3242, 0.1191, 0.4408], ["C", "1a", 0.3908, 0.9321, 0.4104], ["C", "1a", 0.3742, 0.1308, 0.1596], ["C", "1a", 0.4905, 0.5881, 0.7118], ["C", "1a", 0.4902, 0.721, 0.7804], ["C", "1a", 0.5359, 0.2352, 0.9816], ["C", "1a", 0.5449, 0.1631, 0.4946], ["C", "1a", 0.5762, 0.1253, 0.0724], ["C", "1a", 0.6654, 0.5505, 0.6241], ["C", "1a", 0.6689, 0.8147, 0.762], ["C", "1a", 0.6942, 0.6036, 0.1315], ["C", "1a", 0.7225, 0.2292, 0.8995], ["C", "1a", 0.79, 0.5241, 0.2399], ["C", "1a", 0.8117, 0.0078, 0.0805], ["C", "1a", 0.8414, 0.6452, 0.6039], ["C", "1a", 0.844, 0.7765, 0.6746], ["C", "1a", 0.8695, 0.571, 0.0327], ["C", "1a", 0.9558, 0.1109, 0.9089], ["H", "1a", 0.0314, 0.6237, 0.0435], ["H", "1a", 0.0683, 0.3404, 0.7681], ["H", "1a", 0.074, 0.198, 0.3085], ["H", "1a", 0.1836, 0.9102, 0.0069], ["H", "1a", 0.1843, 0.464, 0.1883], ["H", "1a", 0.21, 0.611, 0.5259], ["H", "1a", 0.2284, 0.706, 0.2221], ["H", "1a", 0.1613, 0.1437, 0.4989], ["H", "1a", 0.2338, 0.8985, 0.3722], ["H", "1a", 0.1916, 0.2067, 0.1307], ["H", "1a", 0.2921, 0.1778, 0.6947], ["H", "1a", 0.3519, 0.4569, 0.3749], ["H", "1a", 0.3533, 0.0025, 0.1792], ["H", "1a", 0.3509, 0.5153, 0.7253], ["H", "1a", 0.3512, 0.7527, 0.8475], ["H", "1a", 0.3545, 0.3272, 0.9736], ["H", "1a", 0.4385, 0.851, 0.4836], ["H", "1a", 0.5552, 0.903, 0.3533], ["H", "1a", 0.4855, 0.2888, 0.5304], ["H", "1a", 0.6179, 0.0709, 0.5599], ["H", "1a", 0.6668, 0.4483, 0.5695], ["H", "1a", 0.6694, 0.9181, 0.8158], ["H", "1a", 0.6672, 0.5912, 0.3061], ["H", "1a", 0.6852, 0.3169, 0.8301], ["H", "1a", 0.6998, 0.1619, 0.4347], ["H", "1a", 0.7708, 0.6268, 0.9597], ["H", "1a", 0.7666, 0.3939, 0.2407], ["H", "1a", 0.848, 0.9217, 0.1511], ["H", "1a", 0.9422, 0.4336, 0.0233], ["H", "1a", 0.9833, 0.8497, 0.6605], ["H", "1a", 0.9571, 0.722, 0.446], ["H", "1a", 0.9616, 0.1914, 0.6919], ["O", "1a", 0.0708, 0.698, 0.2604], ["O", "1a", 0.1503, 0.0939, 0.8339], ["O", "1a", 0.4375, 0.2035, 0.2563], ["O", "1a", 0.4754, 0.6883, 0.1235], ["O", "1a", 1.0105, 0.4602, 0.4548]], "relaxed_in": "r²SCAN+rVV10", "starting_structure": "a measured one from the Crystallography Open Database"}, "values": {"refractive_index_at_long_wavelengths": 1.66, "electronic_permittivity": 2.74, "refractive_index_at_589_nm": 1.68, "refractive_index_at_589_nm_by_polarisation": {"at 46° from a": 1.62, "at 29° from b": 1.65, "at 45° from a": 1.78}, "birefringence_at_long_wavelengths": 0.14, "birefringence_at_589_nm": 0.156, "abbe_number": 34, "onset_of_direct_absorption_at_1_per_μm_eV": 4.6, "onset_above_band_gap_eV": 0.01, "onset_of_direct_absorption_at_10_per_μm_eV": 5.27, "direct_absorption_at_589_nm_per_μm": 0, "efficiency_of_an_ideal_solar_cell_0.5_μm_thick_by_direct_absorption_percent": 0.0}, "ground_state": {"method": "r²SCAN+rVV10", "program": "dft", "energy_above_hull_meV_per_atom": 167, "magnetic_order": "none"}, "notes_on_the_results": {"notes": ["Every transition is moved up by 0.98 eV, which makes the least direct gap 4.58 eV, as in HSE06. That is also its band gap.", "The transition across r²SCAN+rVV10's least direct gap, at the zone-boundary point k = (0.5, 0.5, 0.5), is weak: its Kane energy 2|p|²/m is 0.07 eV, as a mean over polarisations. The first transition at that point whose mean Kane energy is 1 eV or more lies 1.09 eV higher.", "Some polarisation reaches 1 per μm at 4.58 eV, but from 4.93 to 5.13 eV none does, and only at 5.26 eV do they all. The first polarisation lies at 36° from b and the last at 32° from c, 72° apart. In between, the strongest absorption falls back to 0.00 per μm, at 5.08 eV.", "Up to 12 eV, the mean ε₂, smoothed by 0.1 eV, has peaks of 2.6 at 5.7 eV, 3.4 at 6.3 eV and 1.1 at 8.2 eV.", "A weaker band lies below the main absorption, and the onset at 1 per μm may be either's.", "The remaining notes are on the crystal's structure and ground state.", "Its volume ends 6% smaller than in the measured structure from which it began. The calculation leaves out thermal and zero-point expansion."]}, "run_times": {"this_property": ["HSE06 single point with band energies (61 atoms, 16 k-points, bands at 4 k-points): 34 s on 32 vCPUs (Intel Xeon).", "r²SCAN+rVV10 single point with independent-particle optics (61 atoms, 30 k-points, 215 bands, k·p interpolation between the k-points): 69 s on 16 vCPUs (Intel Xeon).", "r²SCAN+rVV10 single point with independent-particle optics (61 atoms, 30 k-points, 1 k-point for the optics, 88 empty bands): 41 s on 16 vCPUs (Intel Xeon).", "Together these used 47 vCPU-minutes."]}}